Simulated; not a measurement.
{"formula": "LaIrPtGe2", "space_group": "P4/nmm", "property": "electric field gradients and quadrupole couplings", "method": {"name": "r²SCAN", "program": "dft", "known_error": "These runs use's own PAW data, which differ from the ground state's."}, "notes": ["The gradients are for atoms at rest. Vzz is the tensor's principal value of largest size. A coupling is the size of eQVzz/h, for the isotope's tabulated quadrupole moment Q (Stone, IAEA, INDC(NDS)-0833, 2021). A site's number counts its element's sites in the structure's order.", "Spin–orbit coupling is left out, which can move the gradients at and beside Ir and Pt. In our tests it moved some heavy elements' by next to nothing, and Bi's in Bi₂Se₃ by over half.", "We haven't compared a gradient at Pt with measurement, so the known error doesn't cover it."], "caution": "Some of these results are doubtful; see the notes after them.", "values": {"sites": {"La": {"Vzz_1e21_V_per_m2": 3.46, "asymmetry": 0.0, "isotope": "139La", "quadrupole_coupling_size_MHz": 17.3, "highest_NQR_line_MHz": 3.7}, "Ir": {"Vzz_1e21_V_per_m2": -2.13, "asymmetry": 0.0, "Vzz_axis": "along c", "isotope": "191Ir", "quadrupole_coupling_size_MHz": 41.9, "highest_NQR_line_MHz": 21.0}, "Pt": {"Vzz_1e21_V_per_m2": -0.96, "asymmetry": 0.0}, "Ge1": {"Vzz_1e21_V_per_m2": -8.36, "asymmetry": 0.0, "isotope": "73Ge", "quadrupole_coupling_size_MHz": 39.6, "highest_NQR_line_MHz": 6.6}, "Ge2": {"Vzz_1e21_V_per_m2": -2.05, "asymmetry": 0.0, "isotope": "73Ge", "quadrupole_coupling_size_MHz": 9.74, "highest_NQR_line_MHz": 1.62}}}, "structure": {"origin_choice": 2, "cell": {"a": 4.295, "c": 10.291}, "sites": [["La", "2c", 0.25, 0.25, 0.2532], ["Ir", "2a", 0.75, 0.25, 0], ["Pt", "2c", 0.25, 0.25, 0.6293], ["Ge", "2b", 0.75, 0.25, 0.5], ["Ge", "2c", 0.25, 0.25, 0.8739]], "relaxed_in": "r²SCAN", "starting_structure": "a calculated one from the Open Quantum Materials Database"}, "ground_state": {"method": "r²SCAN", "program": "dft", "energy_above_hull_meV_per_atom": 0, "magnetic_order": "none"}, "notes_on_the_results": {"notes": ["At Ir, a coarser mesh of k-points changes the gradient by 10%.", "By Löwdin's projections in the DFT code, Ir's d orbitals hold 8.07 electrons, and dxy + dx²−y² − (dxz + dyz)/2 − dz² is −0.21, with z along the axis of Vzz. These counts move charge from anions to cations, so they compare only between sites with like neighbours, and to about 0.03 electron. A positive imbalance makes Vzz more positive, but uneven p orbitals, which aren't counted, often outweigh it.", "The gradient at Pt is what is left of large parts that cancel.", "The gradient at Ir is less sure than the known error says.", "At La, Pt, Ge1 and Ge2, a coarser mesh of k-points may change the gradient by up to a quarter, or by 0.04 × 10²¹ V/m² where it is small."]}, "run_times": {"this_property": ["r²SCAN single point with electric field gradients (10 atoms, 2,048 k-points): 86 s on 4 vCPUs (Intel Xeon).", "r²SCAN single point with electric field gradients on a coarser k-mesh as a check (10 atoms, 968 k-points): 47 s on 4 vCPUs (Intel Xeon).", "r²SCAN single point (10 atoms, 486 k-points): 27 s on 4 vCPUs (AMD EPYC).", "Together these used 11 vCPU-minutes."]}}